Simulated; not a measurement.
{"formula": "Sc2CoGeSi", "space_group": "C2/m", "property": "magnetic ground state among collinear orders", "method": {"name": "r²SCAN", "program": "dft", "known_error": "On metals of V to Ni other than oxides and halides in our tests, it told rightly whether a magnet has a net moment or is an antiferromagnet in 82 of 96, made strong magnets' net moments 14% too large on average, and gave moments to 13 of 22 that have no magnetic order. Its competing phases and elements may have used any of our builds. Put on one zero, their energies agreed within 0.13 meV per atom in nine of ten, but about one magnetic run in fifty ended in another state."}, "notes": ["The moments are spins alone, and a site's is that within a sphere whose radius is about 0.4 of its atom's shortest bond.", "A label such as Sc2 counts that element's sites, in the structure's order.", "r²SCAN puts the magnetic metals Cr, Fe and Co too low in energy beside many of their compounds, so one that has been made can seem unstable, most of all where that element is among its competing phases.", "Plain r²SCAN's moments in the antiferromagnetic metals that we tested were about right where the measured ones are large, but 1 to 2 μB too high where those are about 2 μB or less. Plain r²SCAN also gives moments, small or large, to many metals that have no magnetic order."], "caution": "Some of these results are doubtful; see the notes after them.", "values": {"magnetic_order": "antiferromagnetic", "kind_of_order_is_decided_in_this_method": false, "net_moment_μB_per_formula_unit": 0.0, "site_moments_μB": {"Sc2": [0.07, -0.07], "Co": [0.74, -0.74]}, "list_of_orders": [{"order": "the ground state's order (spins opposed in none of the Co–Co pairs at 2.94 Å, all at 4.68 Å and none at 6.42 Å)", "energy_meV_per_magnetic_atom": -1.2}, {"order": "parallel spins", "energy_meV_per_magnetic_atom": 0}, {"order": "spins opposed in 1/4 of the Co–Co pairs at 2.94 Å, all at 4.68 Å and none at 6.42 Å", "energy_meV_per_magnetic_atom": 5.1}, {"order": "spins opposed in none of the Co–Co pairs at 2.94 Å, none at 4.68 Å and all at 6.42 Å", "energy_meV_per_magnetic_atom": 6.7}, {"order": "spins opposed in all of the Co–Co pairs at 2.94 Å, all at 4.68 Å and none at 6.42 Å (0.3 μB on Co)", "energy_meV_per_magnetic_atom": 23}]}, "structure": {"cell": {"a": 9.858, "b": 3.974, "c": 9.547, "beta": 118.65}, "sites": [["Sc", "4i", 0.0026, 0, 0.3333], ["Sc", "4i", 0.1829, 0, 0.1089], ["Co", "4i", 0.2703, 0, 0.622], ["Ge", "4i", 0.4813, 0, 0.1271], ["Si", "4i", 0.3541, 0, 0.4315]], "relaxed_in": "r²SCAN", "starting_structure": "a calculated one, made by putting other elements into a structure from the Materials Project or the Crystallography Open Database and relaxing it with the learned potential PET-OMat"}, "ground_state": {"method": "r²SCAN", "program": "dft", "energy_above_hull_meV_per_atom": 3}, "notes_on_the_results": {"notes": ["By their coarse meshes of k-points, the list's energies can be several meV off.", "The magnetic order is undecided, since the lowest states are too close to rank with confidence. The values are for one of them. Spins are parallel out to 3.97 Å, and opposed in all of the Co–Co pairs at 4.68 Å and in all at 5.31 Å.", "This is the lowest state found from 14 collinear starts. The list's distances and energies, per Co, are from rougher runs with fewer k-points, on the structure relaxed from parallel spins. With the full k-points, and relaxed only where that promised a gain, this state lies 0.8 meV per Co below parallel spins. Relaxing this order promised next to no gain, so its structure is the one to which the parallel start relaxed. The list leaves out further states, from +12.2 up."]}}